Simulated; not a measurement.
{"series": "Wet etching of Si(CH₂Cl)(OH)₂–OSiH₃, with 3 further water molecules", "what_changes": "the etchant", "about": "These values are gathered from the members' own records, and the series may have further members that aren't given here. A pair of members is compared in the methods that have both. The methods disagree on it if two put it in opposite orders, each by more than any stated margin, and it's otherwise too close to tell if one is within that margin. Signs are counted likewise. A percentage is null where the mean size is within the margin. Agreement between methods doesn't show that they're right.", "quantities": [{"quantity": "the free-energy barrier at 25 °C, in kJ/mol, as the largest rise from the separate reactants, their complex or an intermediate", "methods_and_checks": ["Each cluster is a free molecule, whose name gives the bond that breaks after a dash, or as atoms 1 and 2 of its SMILES, and one step's rate isn't a film's etch rate. The functionals' values are def2-TZVPD single points by PySCF 2.15.1, in SMD water unless another continuum is named, on B3LYP-D4's structures, which a learned potential proposed, and with B3LYP-D4's vibrations. Any CCSD(T) is Psi4 1.11's DLPNO, with MP2's correction to the basis limit and ωB97M-V's solvation. The separate reactants are the cluster alone, and the etchant with its waters, each at 1 mol/L but for water, which is pure. Every method's barrier is along the path whose top is the lowest found by ωB97M-V, though it may start from a minimum beside that path, and every method's highest free energy is on that same path, which needn't be the lowest by the other methods. These calculations missed their check against measurements. ωB97M-V's barriers are 13 kJ/mol (17%) off on average for molecules in water, and order 49 of 53 clearly different pairs rightly, but its differences are about as far off as the measured ones are large. Against films' etch rates it's 27 kJ/mol (30%) off for Si, Ge and their compounds, and 44 (54%) too low for metals' oxides. It orders only 24 of 35 clear pairs of films rightly, and wrongly makes nitride faster than silica in dilute HF, and Ge slower than Si in H₂O₂.", {"for": ["OH⁻", "H₃O⁺ (hydrolysis)", "water, helped by H₃PO₄"], "about": "Water's own path also runs in such a bath, so a barrier above water's doesn't mean that this etchant slows the step."}, {"for": ["H₃O⁺ (hydrolysis)"], "about": "H₃O⁺ has to stay beside the bond, and one of its own few waters attacks, so its barrier is probably higher than in a bath. "}, {"for": ["HF with H₃O⁺"], "about": "The etchant's parts start together, and the cost of bringing them together from a dilute bath is left out."}], "members": [{"member": "water", "note": "Associative.", "ωB97M-V": 92.2, "PBE0-D3(BJ)": 85.7, "r²SCAN-D4": 76.7, "LC-ωPBE-D3(BJ)": 92.8, "ωB97M-V in C-PCM": 97.2}, {"member": "OH⁻", "note": "Associative.", "ωB97M-V": 54.0, "PBE0-D3(BJ)": 59.6, "r²SCAN-D4": 55.1, "LC-ωPBE-D3(BJ)": 56.8, "CCSD(T)": 56.1, "ωB97M-V in C-PCM": 51.0}, {"member": "H₃O⁺ (hydrolysis)", "note": "Associative.", "PBE0-D3(BJ)": 92.5, "r²SCAN-D4": 88.7, "ωB97M-V in C-PCM": 92.8}, {"member": "HF", "note": "Associative.", "ωB97M-V": 54.6, "PBE0-D3(BJ)": 55.7, "r²SCAN-D4": 46.4, "LC-ωPBE-D3(BJ)": 56.3, "CCSD(T)": 65.7, "ωB97M-V in C-PCM": 66.6}, {"member": "F⁻", "note": "Associative.", "ωB97M-V": 61.9, "PBE0-D3(BJ)": 63.8, "r²SCAN-D4": 52.4, "LC-ωPBE-D3(BJ)": 73.9, "CCSD(T)": 64.7, "ωB97M-V in C-PCM": 56.0}, {"member": "HF₂⁻", "note": "Associative.", "ωB97M-V": 61.7, "PBE0-D3(BJ)": 66.0, "r²SCAN-D4": 55.5, "LC-ωPBE-D3(BJ)": 71.4, "ωB97M-V in C-PCM": 58.3}, {"member": "HF with H₃O⁺", "note": "Associative. Its zero leaves out the coming together of HF and H₃O⁺ from a dilute bath, whose free energy is +21 kJ/mol by ωB97M-V at 1 mol/L, from three waters round each. Its record lists a doubt.", "ωB97M-V": 68.3, "PBE0-D3(BJ)": 71.7, "r²SCAN-D4": 64.7, "LC-ωPBE-D3(BJ)": 73.7, "ωB97M-V in C-PCM": 78.5}, {"member": "H₃PO₄", "note": "Associative.", "ωB97M-V": 82.0, "PBE0-D3(BJ)": 71.8, "r²SCAN-D4": 66.9, "LC-ωPBE-D3(BJ)": 76.4, "ωB97M-V in C-PCM": 82.4}, {"member": "water, helped by H₃PO₄", "note": "Associative.", "ωB97M-V": 90.8, "PBE0-D3(BJ)": 85.0, "r²SCAN-D4": 76.6, "LC-ωPBE-D3(BJ)": 88.2, "ωB97M-V in C-PCM": 95.0}]}, {"quantity": "the path's highest free energy above the separate reactants at 25 °C, in kJ/mol", "methods_and_checks": ["Each cluster is a free molecule, whose name gives the bond that breaks after a dash, or as atoms 1 and 2 of its SMILES, and one step's rate isn't a film's etch rate. The functionals' values are def2-TZVPD single points by PySCF 2.15.1, in SMD water unless another continuum is named, on B3LYP-D4's structures, which a learned potential proposed, and with B3LYP-D4's vibrations. Any CCSD(T) is Psi4 1.11's DLPNO, with MP2's correction to the basis limit and ωB97M-V's solvation. The separate reactants are the cluster alone, and the etchant with its waters, each at 1 mol/L but for water, which is pure. Every method's barrier is along the path whose top is the lowest found by ωB97M-V, though it may start from a minimum beside that path, and every method's highest free energy is on that same path, which needn't be the lowest by the other methods. These calculations missed their check against measurements. ωB97M-V's barriers are 13 kJ/mol (17%) off on average for molecules in water, and order 49 of 53 clearly different pairs rightly, but its differences are about as far off as the measured ones are large. Against films' etch rates it's 27 kJ/mol (30%) off for Si, Ge and their compounds, and 44 (54%) too low for metals' oxides. It orders only 24 of 35 clear pairs of films rightly, and wrongly makes nitride faster than silica in dilute HF, and Ge slower than Si in H₂O₂.", {"for": ["OH⁻", "H₃O⁺ (hydrolysis)", "water, helped by H₃PO₄"], "about": "Water's own path also runs in such a bath, so a barrier above water's doesn't mean that this etchant slows the step."}, {"for": ["H₃O⁺ (hydrolysis)"], "about": "H₃O⁺ has to stay beside the bond, and one of its own few waters attacks, so its barrier is probably higher than in a bath. "}, {"for": ["HF with H₃O⁺"], "about": "The etchant's parts start together, and the cost of bringing them together from a dilute bath is left out."}], "members": [{"member": "water", "ωB97M-V": 92.2, "PBE0-D3(BJ)": 85.7, "r²SCAN-D4": 76.7, "LC-ωPBE-D3(BJ)": 92.8, "ωB97M-V in C-PCM": 97.2}, {"member": "OH⁻", "ωB97M-V": 41.0, "PBE0-D3(BJ)": 45.9, "r²SCAN-D4": 36.6, "LC-ωPBE-D3(BJ)": 50.5, "CCSD(T)": 44.5, "ωB97M-V in C-PCM": 34.3}, {"member": "H₃O⁺ (hydrolysis)", "PBE0-D3(BJ)": 92.5, "r²SCAN-D4": 88.7, "ωB97M-V in C-PCM": 92.8}, {"member": "HF", "ωB97M-V": 54.6, "PBE0-D3(BJ)": 55.7, "r²SCAN-D4": 46.4, "LC-ωPBE-D3(BJ)": 56.3, "CCSD(T)": 65.7, "ωB97M-V in C-PCM": 66.6}, {"member": "F⁻", "ωB97M-V": 61.9, "PBE0-D3(BJ)": 63.8, "r²SCAN-D4": 52.4, "LC-ωPBE-D3(BJ)": 73.9, "CCSD(T)": 64.7, "ωB97M-V in C-PCM": 56.0}, {"member": "HF₂⁻", "ωB97M-V": 61.7, "PBE0-D3(BJ)": 66.0, "r²SCAN-D4": 55.5, "LC-ωPBE-D3(BJ)": 71.4, "ωB97M-V in C-PCM": 58.3}, {"member": "HF with H₃O⁺", "ωB97M-V": 68.3, "PBE0-D3(BJ)": 71.7, "r²SCAN-D4": 64.7, "LC-ωPBE-D3(BJ)": 73.7, "ωB97M-V in C-PCM": 78.5}, {"member": "H₃PO₄", "ωB97M-V": 82.0, "PBE0-D3(BJ)": 71.8, "r²SCAN-D4": 66.9, "LC-ωPBE-D3(BJ)": 76.4, "ωB97M-V in C-PCM": 82.4}, {"member": "water, helped by H₃PO₄", "ωB97M-V": 90.8, "PBE0-D3(BJ)": 85.0, "r²SCAN-D4": 76.6, "LC-ωPBE-D3(BJ)": 88.2, "ωB97M-V in C-PCM": 95.0}]}, {"quantity": "the free energy of the whole reaction with the neutral reagent, between separate molecules with no explicit water at 25 °C, in kJ/mol", "methods_and_checks": ["Each cluster is a free molecule, whose name gives the bond that breaks after a dash, or as atoms 1 and 2 of its SMILES, and one step's rate isn't a film's etch rate. The functionals' values are def2-TZVPD single points by PySCF 2.15.1, in SMD water unless another continuum is named, on B3LYP-D4's structures, which a learned potential proposed, and with B3LYP-D4's vibrations. Any CCSD(T) is Psi4 1.11's DLPNO, with MP2's correction to the basis limit and ωB97M-V's solvation. The separate reactants are the cluster alone, and the etchant with its waters, each at 1 mol/L but for water, which is pure.", "Against eight measured equilibria, ωB97M-V's net reactions are 28 kJ/mol (109%) too favourable for the four in which HF replaces a borate's OH, and 6 (47%) off on average for the rest.", {"for": ["HF"], "about": "Against the NBS tables (Wagman et al., J. Phys. Chem. Ref. Data 11, Suppl. 2, 1982), ωB97M-V in SMD hydrates a lone HF 14 kJ/mol (43%) too weakly, and a water 4 kJ/mol (16%) too strongly, which by itself makes the side with HF too high."}], "members": [{"member": "water", "ωB97M-V": 7.2, "PBE0-D3(BJ)": 7.9, "r²SCAN-D4": 6.5, "LC-ωPBE-D3(BJ)": 9.8, "CCSD(T)": 9.9, "ωB97M-V in C-PCM": 7.4}, {"member": "HF", "ωB97M-V": -27.4, "PBE0-D3(BJ)": -25.1, "r²SCAN-D4": -29.7, "LC-ωPBE-D3(BJ)": -24.0, "CCSD(T)": -24.9, "ωB97M-V in C-PCM": -24.3}, {"member": "H₃PO₄", "ωB97M-V": 10.9, "PBE0-D3(BJ)": 11.3, "r²SCAN-D4": 12.4, "LC-ωPBE-D3(BJ)": 10.7, "CCSD(T)": 12.4, "ωB97M-V in C-PCM": 10.1}], "agreement": {"margin": 4.0, "all methods": {"on_each_member's_sign": {"agree": 3, "disagree": 0}, "on_each_pair's_order": {"agree": 2, "disagree": 0, "too_close_to_tell": 1}}, "PBE0-D3(BJ) against ωB97M-V": {"on_each_member's_sign": {"agree": 3, "disagree": 0}, "on_each_pair's_order": {"agree": 2, "disagree": 0, "too_close_to_tell": 1}, "mean_difference": 1.13, "mean_absolute_difference_as_percent_of_the_mean_size": 7.5, "mean_absolute_difference_in_changes_between_members_as_percent_of_their_mean_size": 5.0}, "r²SCAN-D4 against ωB97M-V": {"on_each_member's_sign": {"agree": 3, "disagree": 0}, "on_each_pair's_order": {"agree": 2, "disagree": 0, "too_close_to_tell": 1}, "mean_difference": -0.5, "mean_absolute_difference_as_percent_of_the_mean_size": 9.9, "mean_absolute_difference_in_changes_between_members_as_percent_of_their_mean_size": 9.9}, "LC-ωPBE-D3(BJ) against ωB97M-V": {"on_each_member's_sign": {"agree": 3, "disagree": 0}, "on_each_pair's_order": {"agree": 2, "disagree": 0, "too_close_to_tell": 1}, "mean_difference": 1.93, "mean_absolute_difference_as_percent_of_the_mean_size": 13.6, "mean_absolute_difference_in_changes_between_members_as_percent_of_their_mean_size": 9.4}, "CCSD(T) against ωB97M-V": {"on_each_member's_sign": {"agree": 3, "disagree": 0}, "on_each_pair's_order": {"agree": 2, "disagree": 0, "too_close_to_tell": 1}, "mean_difference": 2.23, "mean_absolute_difference_as_percent_of_the_mean_size": 14.7, "mean_absolute_difference_in_changes_between_members_as_percent_of_their_mean_size": 3.1}, "ωB97M-V in C-PCM against ωB97M-V": {"on_each_member's_sign": {"agree": 3, "disagree": 0}, "on_each_pair's_order": {"agree": 2, "disagree": 0, "too_close_to_tell": 1}, "mean_difference": 0.833, "mean_absolute_difference_as_percent_of_the_mean_size": 9.0, "mean_absolute_difference_in_changes_between_members_as_percent_of_their_mean_size": 10.2}}}]}